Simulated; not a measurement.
{"formula": "YCo2B2", "space_group": "I4/mmm", "property": "orbital make-up of the electronic states", "method": {"name": "r²SCAN, with Löwdin's projections of the states", "program": "our DFT code", "known_error": "In our tests on 61 crystals, our DFT code and VASP agreed within 0.05 eV on a centre and 1 point on a share nine times in ten, but another choice of orbitals often changes a share by 10 to 60% of itself, and typically moves a centre by 0.1 eV, or by 0.3 for an early metal's d and 0.7 for a metal's p."}, "notes": ["Our DFT code projects the states on free atoms' orbitals, made orthogonal by Löwdin's method, and our own script averages over energy, so counts and shares are approximate.", "A shell's centre is the mean energy of the middle 80% of its filled states, over all its element's atoms, and its marks are the means around their 10% and 90% points. Its count includes its share of the bonds, so a formally empty shell has one too.", "Energies are from the Fermi level, and states are counted down to −12 eV, or −17 for Y 4d and B 2p. A shell may have gaps between its marks, so its centre is a mean and needn't be a level. Weight in a distant band can pull a mark far out, and the centre too.", "Densities of states are of both spins, and are converged to about 5%, except beside narrow peaks and in dips. Those at the Fermi level are averaged over about 0.1 eV, so beside a steep edge they take in its tail.", "The rest of the states lies in shells that aren't named, such as most elements' outer s, or in no orbital, as between the atoms. Most metals' empty p shells aren't projected on, so their neighbours' counts and shares take in part of that weight.", "The d shell of Y is wide enough to take in part of the neighbours' states, so its weight in the filled states and at the Fermi level can be too high."], "caution": "The crystal's structure or ground state is in some doubt; see the notes after the results.", "values": {"filled_shells": {"Y 4d": {"electrons_per_atom": 2.0, "centre_eV": -3.23, "lower_mark_eV": -8.0, "upper_mark_eV": -0.5}, "Co 3d": {"electrons_per_atom": 7.8, "centre_eV": -2.41, "lower_mark_eV": -4.7, "upper_mark_eV": -0.9}, "B 2p": {"electrons_per_atom": 2.6, "centre_eV": -3.54, "lower_mark_eV": -5.7, "upper_mark_eV": -1.5}}, "states_at_the_fermi_level_per_eV_per_atom": 0.3, "mean_states_per_eV_per_atom_in_ranges_from_the_fermi_level": {"−1.5 to 0 eV": 0.76, "−0.3 to 0 eV": 0.36, "0 to 0.3 eV": 0.28, "0 to 1.5 eV": 0.52}, "shares_at_the_fermi_level_percent": {"Co 3d": 49, "Y 4d": 23, "B 2p": 21, "the rest": 8}, "states_at_the_fermi_level_per_eV_per_atom_of_its_element": {"Y 4d": 0.34, "Co 3d": 0.36, "B 2p": 0.15}}, "structure": {"cell": {"a": 3.532, "c": 9.419}, "sites": [["Y", "2a", 0, 0, 0], ["Co", "4d", 0, 0.5, 0.25], ["B", "4e", 0, 0, 0.3451]], "relaxed_in": "r²SCAN", "starting_structure": "a calculated one from the Materials Project"}, "ground_state": {"method": "r²SCAN", "program": "our DFT code", "energy_above_hull_meV_per_atom": 0, "magnetic_order": "none"}, "notes_on_the_results": {"notes": ["Within 1.5 eV of the Fermi level the density of states, per eV and atom and averaged over about 0.1 eV, is highest (1.52) at −1.00 eV. It stays above half of that from −1.83 to −0.83 eV. Within 1.5 eV of the Fermi level it is lowest (0.28) at +0.10 eV.", "The remaining notes are on the crystal's structure and ground state.", "Learned potentials relaxed some other structures of this formula and put them higher, and DFT didn't calculate them, so one may still be lower."]}, "run_times": {"this_property": ["Our DFT code, r²SCAN single point with density of states (5 atoms, 11×11×11 k-mesh, 20×20×20 k-mesh for the density of states): 25 s on 4 vCPUs (AMD EPYC)."]}}